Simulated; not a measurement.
{"formula": "Pd2VTe6", "space_group": "Pnnm", "property": "orbital make-up of the electronic states", "method": {"name": "r²SCAN+rVV10, with Löwdin's projections of the states", "program": "our DFT code", "known_error": "In our tests on 61 crystals, our DFT code and VASP agreed within 0.05 eV on a centre and 1 point on a share nine times in ten, but another choice of orbitals often changes a share by 10 to 60% of itself, and typically moves a centre by 0.1 eV, or by 0.3 for an early metal's d and 0.7 for a metal's p."}, "notes": ["Our DFT code projects the states on free atoms' orbitals, made orthogonal by Löwdin's method, and our own script averages over energy, so counts and shares are approximate.", "A shell's centre is the mean energy of the middle 80% of its filled states, over all its element's atoms, and its marks are the means around their 10% and 90% points. Its count includes its share of the bonds, so a formally empty shell has one too.", "Energies are from the Fermi level, and states are counted down to −12 eV, or −17 for V 3d, Te 5s and Te 5p. A shell may have gaps between its marks, so its centre is a mean and needn't be a level. Weight in a distant band can pull a mark far out, and the centre too.", "Densities of states are of both spins, and are converged to about 5%, except beside narrow peaks and in dips. Those at the Fermi level are averaged over about 0.1 eV, so beside a steep edge they take in its tail.", "The rest of the states lies in shells that aren't named, such as most elements' outer s, or in no orbital, as between the atoms. Most metals' empty p shells aren't projected on, so their neighbours' counts and shares take in part of that weight.", "These states are calculated without spin–orbit coupling, which would split Te 5p.", "The remaining notes are on the crystal's structure and ground state.", "r²SCAN+rVV10 can give a metal moments that are too large, or that the real one lacks, and can choose the wrong order."], "values": {"filled_shells": {"Pd 4d": {"electrons_per_atom": 9.2, "centre_eV": -3.61, "lower_mark_eV": -5.2, "upper_mark_eV": -1.9}, "V 3d": {"electrons_per_atom": 3.9, "centre_eV": -1.48, "lower_mark_eV": -4.2, "upper_mark_eV": -0.4}, "Te 5s": {"electrons_per_atom": 1.9, "centre_eV": -11.54, "lower_mark_eV": -12.7, "upper_mark_eV": -7.4}, "Te 5p": {"electrons_per_atom": 4.2, "centre_eV": -3.22, "lower_mark_eV": -5.6, "upper_mark_eV": -0.8}}, "states_at_the_fermi_level_per_eV_per_atom": 0.41, "mean_states_per_eV_per_atom_in_ranges_from_the_fermi_level": {"−1.5 to 0 eV": 0.68, "−0.3 to 0 eV": 0.46, "0 to 0.3 eV": 0.43, "0 to 1.5 eV": 0.52}, "shares_at_the_fermi_level_percent": {"Te 5p": 60, "V 3d": 20, "Pd 4d": 11, "Te 5s": 4, "the rest": 4}, "states_at_the_fermi_level_per_eV_per_atom_of_its_element": {"Pd 4d": 0.21, "V 3d": 0.76, "Te 5s": 0.024, "Te 5p": 0.37}}, "structure": {"cell": {"a": 5.376, "b": 7.03, "c": 11.908}, "sites": [["Pd", "4e", 0, 0, 0.1717], ["V", "2c", 0, 0.5, 0], ["Te", "4g", 0.2683, 0.1724, 0], ["Te", "8h", 0.2219, 0.1858, 0.3461]], "relaxed_in": "r²SCAN+rVV10", "starting_structure": "a calculated one from the Alexandria database"}, "ground_state": {"method": "r²SCAN+rVV10", "program": "our DFT code", "energy_above_hull_meV_per_atom": 80, "magnetic_order": "antiferromagnetic"}, "notes_on_the_results": {"notes": ["Within 1.5 eV of the Fermi level the density of states, per eV and atom and averaged over about 0.1 eV, is highest (0.86) at −1.20 eV. Within 1.5 eV of the Fermi level it is lowest (0.37) at +0.55 eV."]}, "run_times": {"this_property": ["Our DFT code, r²SCAN+rVV10 single point with density of states (36 atoms, 48 k-points, 384-point k-mesh for the density of states, spin-polarised): 23 min on 16 vCPUs (Intel Xeon)."]}}